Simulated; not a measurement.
{"formula": "C16H20CaO12P2", "space_group": "P-1", "property": "phonon spectrum", "method": {"name": "harmonic phonons by finite displacements in r²SCAN+rVV10", "program": "The DFT code for the forces and phonopy 4.13 for the interpolation, with our own scripts for the force constants and sums", "known_error": "In our tests of r²SCAN on insulators without moments, the highest optical frequency at Γ, without any longitudinal shift, was typically 1.3% from the measured one (91 crystals) and the entropy at 298 K 1.2% (62), with nine in ten within about 6 and 4%, but one soft polar mode was 30% too low."}, "notes": ["The force constants are from frozen waves at 8 distinct wavevectors, on a superlattice that is at least 10 Å across.", "The LO–TO splitting is from Born charges and ε∞ found by perturbation theory with r²SCAN.", "The optical frequencies at Γ are without the shift of the longitudinal modes.", "The sums over the modes are given whether or not the crystal survives to each temperature, and leave out anharmonicity and thermal expansion.", "An instability between the calculated wavevectors could be missed, as could a weak one to a uniform strain.", "The Debye temperature is that of a Debye spectrum with the same mean frequency, and can lie far from the usual one, which rests on the sound waves.", "Wavevectors q are in the reciprocal axes of the conventional cell.", "The remaining notes are on the crystal's structure and ground state.", "The gap in r²SCAN+rVV10 is typically 20 to 30% too narrow, by our tests."], "caution": "Some of these results are doubtful; see the notes after them.", "values": {"has_imaginary_modes": null, "highest_frequency_cm-1": 3565, "optical_frequencies_at_gamma_cm-1": [40, 45, 55, 81, 88, 91, 98, 105, 111, 116, 116, 126, 126, 138, 144, 144, 153, 164, 190, 195, 198, 208, 208, 228, 229, 234, 250, 251, 260, 269, 287, 306, 306, 309, 347, 356, 360, 382, 399, 432, 437, 439, 442, 444, 460, 464, 486, 500, 520, 530, 543, 569, 594, 595, 613, 613, 666, 675, 683, 686, 711, 713, 714, 735, 749, 750, 776, 780, 787, 794, 835, 836, 850, 850, 872, 873, 928, 929, 940, 941, 947, 954, 959, 961, 993, 1014, 1017, 1018, 1021, 1028, 1060, 1073, 1111, 1112, 1134, 1135, 1137, 1144, 1158, 1161, 1194, 1198, 1220, 1221, 1231, 1245, 1263, 1269, 1315, 1322, 1324, 1349, 1377, 1378, 1430, 1430, 1463, 1466, 1483, 1507, 1511, 1511, 1611, 1611, 1631, 1634, 1641, 1672, 1673, 1684, 2750, 2869, 2940, 3016, 3037, 3037, 3095, 3095, 3143, 3143, 3164, 3164, 3166, 3166, 3219, 3220, 3417, 3421, 3547, 3548], "highest_longitudinal_frequency_at_gamma_cm-1": 3559, "frequencies_at_zone_boundary_cm-1": {"q = (0, 0, 1/2)": [19, 22, 27, 32, 52, 58, 66, 84, 87, 89, 101, 116, 117, 118, 129, 131, 136, 144, 151, 153, 165, 194, 195, 202, 204, 210, 227, 227, 237, 249, 251, 254, 262, 300, 305, 307, 311, 345, 351, 373, 386, 399, 433, 437, 439, 444, 444, 461, 463, 486, 503, 521, 528, 548, 570, 595, 596, 612, 614, 666, 678, 686, 689, 712, 713, 721, 735, 749, 751, 777, 781, 786, 797, 836, 836, 850, 851, 873, 875, 929, 929, 940, 941, 947, 954, 959, 961, 993, 1014, 1017, 1019, 1021, 1030, 1060, 1086, 1110, 1112, 1134, 1136, 1136, 1148, 1159, 1162, 1194, 1198, 1220, 1221, 1238, 1245, 1266, 1269, 1315, 1322, 1324, 1362, 1377, 1378, 1430, 1430, 1463, 1466, 1486, 1507, 1511, 1512, 1611, 1611, 1631, 1634, 1641, 1672, 1673, 1684, 2750, 2894, 2940, 3037, 3037, 3041, 3095, 3095, 3143, 3143, 3164, 3164, 3166, 3166, 3219, 3220, 3417, 3421, 3547, 3549], "q = (1/2, 1/2, 1/2)": [33, 51, 70, 76, 84, 85, 90, 92, 105, 107, 110, 112, 113, 116, 119, 126, 128, 141, 144, 147, 164, 174, 180, 191, 205, 205, 226, 230, 233, 246, 249, 254, 270, 282, 293, 304, 314, 333, 353, 358, 375, 400, 432, 436, 443, 444, 449, 470, 471, 482, 502, 518, 528, 542, 571, 586, 588, 612, 618, 667, 680, 680, 692, 713, 716, 734, 739, 750, 752, 776, 783, 784, 795, 836, 836, 844, 846, 891, 896, 927, 927, 932, 935, 942, 943, 959, 960, 987, 1015, 1017, 1019, 1021, 1027, 1038, 1064, 1111, 1112, 1134, 1137, 1143, 1144, 1157, 1184, 1196, 1201, 1219, 1221, 1237, 1249, 1262, 1274, 1311, 1322, 1324, 1337, 1378, 1379, 1432, 1433, 1461, 1467, 1481, 1509, 1511, 1515, 1612, 1612, 1635, 1635, 1646, 1675, 1679, 1691, 2755, 2855, 2936, 2985, 3038, 3038, 3094, 3094, 3143, 3143, 3164, 3164, 3166, 3166, 3218, 3220, 3422, 3432, 3556, 3557], "q = (1/2, 1/2, 0)": [39, 51, 59, 74, 80, 85, 93, 100, 102, 108, 110, 111, 113, 115, 119, 126, 135, 140, 143, 150, 165, 168, 186, 192, 202, 208, 222, 230, 234, 243, 250, 250, 265, 288, 303, 303, 313, 327, 349, 365, 373, 400, 433, 436, 443, 444, 450, 470, 471, 483, 502, 517, 525, 546, 570, 586, 588, 612, 618, 667, 679, 681, 692, 714, 715, 734, 738, 749, 752, 776, 783, 783, 796, 836, 836, 844, 846, 891, 896, 927, 927, 932, 935, 942, 943, 958, 961, 987, 1015, 1017, 1019, 1021, 1027, 1039, 1064, 1110, 1112, 1134, 1137, 1143, 1145, 1157, 1185, 1195, 1201, 1219, 1220, 1238, 1247, 1263, 1274, 1311, 1322, 1324, 1337, 1378, 1379, 1433, 1433, 1461, 1467, 1481, 1509, 1511, 1515, 1612, 1612, 1635, 1635, 1646, 1675, 1679, 1691, 2755, 2855, 2936, 2985, 3038, 3038, 3094, 3094, 3143, 3143, 3164, 3164, 3166, 3166, 3218, 3220, 3422, 3432, 3556, 3557], "q = (0, 1/2, 1/2)": [40, 50, 56, 70, 75, 80, 83, 92, 98, 106, 108, 116, 119, 126, 133, 134, 139, 143, 146, 154, 166, 168, 190, 192, 207, 211, 227, 230, 231, 241, 248, 251, 279, 287, 294, 306, 312, 342, 343, 362, 370, 400, 433, 436, 440, 445, 445, 464, 469, 492, 495, 517, 529, 545, 570, 585, 586, 617, 624, 668, 677, 685, 695, 713, 714, 742, 742, 747, 753, 776, 780, 784, 798, 840, 840, 847, 847, 870, 871, 927, 928, 936, 938, 939, 943, 960, 962, 987, 1016, 1017, 1021, 1023, 1028, 1041, 1067, 1110, 1112, 1135, 1138, 1140, 1151, 1168, 1188, 1196, 1203, 1220, 1223, 1243, 1244, 1263, 1265, 1312, 1321, 1324, 1335, 1378, 1379, 1430, 1430, 1458, 1467, 1482, 1506, 1514, 1514, 1611, 1613, 1633, 1634, 1639, 1674, 1676, 1707, 2751, 2854, 2938, 2988, 3037, 3037, 3095, 3095, 3143, 3143, 3164, 3165, 3165, 3165, 3219, 3220, 3422, 3427, 3564, 3565], "q = (0, 1/2, 0)": [43, 55, 58, 64, 76, 82, 85, 89, 98, 104, 111, 118, 121, 127, 127, 131, 136, 142, 147, 155, 167, 168, 188, 195, 204, 215, 228, 228, 234, 241, 248, 253, 282, 282, 297, 298, 313, 343, 347, 356, 373, 400, 433, 436, 441, 443, 446, 463, 470, 492, 494, 518, 529, 545, 570, 586, 586, 618, 624, 668, 678, 684, 695, 712, 714, 742, 743, 746, 752, 777, 779, 786, 797, 840, 840, 846, 847, 870, 871, 928, 928, 936, 938, 939, 943, 960, 962, 987, 1016, 1017, 1021, 1023, 1028, 1041, 1067, 1110, 1112, 1135, 1137, 1142, 1150, 1168, 1187, 1196, 1203, 1219, 1226, 1243, 1244, 1263, 1265, 1312, 1321, 1324, 1335, 1378, 1379, 1430, 1430, 1458, 1467, 1482, 1506, 1514, 1514, 1611, 1613, 1633, 1634, 1639, 1674, 1676, 1707, 2751, 2853, 2938, 2988, 3037, 3037, 3095, 3095, 3143, 3143, 3164, 3164, 3165, 3165, 3218, 3220, 3422, 3428, 3564, 3565], "q = (1/2, 0, 0)": [47, 50, 61, 69, 80, 83, 85, 88, 99, 106, 110, 111, 116, 124, 125, 129, 130, 131, 132, 139, 153, 175, 185, 198, 205, 216, 220, 224, 229, 241, 255, 270, 281, 287, 297, 304, 310, 338, 354, 365, 372, 399, 432, 437, 439, 443, 447, 474, 475, 487, 501, 517, 526, 545, 570, 593, 594, 614, 616, 669, 678, 678, 683, 710, 713, 714, 733, 746, 752, 775, 780, 783, 795, 832, 833, 851, 853, 896, 899, 928, 929, 938, 940, 948, 950, 958, 959, 992, 1015, 1016, 1020, 1020, 1024, 1039, 1083, 1112, 1113, 1133, 1136, 1137, 1137, 1156, 1166, 1194, 1199, 1218, 1219, 1238, 1249, 1265, 1277, 1317, 1320, 1326, 1333, 1377, 1379, 1432, 1432, 1459, 1467, 1484, 1504, 1513, 1516, 1612, 1613, 1633, 1635, 1643, 1674, 1677, 1686, 2753, 2873, 2936, 2998, 3038, 3039, 3094, 3094, 3143, 3143, 3163, 3163, 3167, 3167, 3218, 3220, 3422, 3439, 3547, 3548], "q = (1/2, 0, 1/2)": [54, 54, 59, 73, 74, 86, 87, 92, 97, 100, 107, 110, 116, 122, 122, 126, 130, 131, 136, 142, 152, 175, 186, 200, 205, 214, 224, 226, 232, 243, 252, 270, 276, 290, 296, 300, 310, 345, 353, 358, 375, 399, 432, 437, 439, 443, 447, 473, 475, 486, 500, 519, 527, 542, 570, 592, 595, 614, 616, 671, 673, 681, 682, 711, 712, 715, 733, 749, 750, 775, 782, 782, 794, 832, 833, 851, 853, 896, 899, 928, 929, 939, 939, 949, 950, 958, 959, 992, 1015, 1016, 1020, 1020, 1025, 1038, 1083, 1111, 1113, 1134, 1135, 1136, 1138, 1156, 1167, 1194, 1199, 1215, 1222, 1237, 1249, 1265, 1277, 1317, 1320, 1326, 1333, 1377, 1379, 1432, 1432, 1459, 1467, 1484, 1504, 1513, 1516, 1612, 1613, 1633, 1635, 1643, 1674, 1677, 1686, 2753, 2872, 2936, 2999, 3038, 3039, 3094, 3094, 3143, 3143, 3163, 3163, 3167, 3167, 3218, 3220, 3422, 3439, 3548, 3548]}, "dispersion_cm-1": {"(ζ, 0, 0)": {"ζ = 0": [0, 0, 0, 40, 45, 55, 81, 88, 91, 98, 105, 111, 116, 116, 126, 127, 138, "…", 3220, 3417, 3430, 3548, 3548], "ζ = 1/4*": [29, 37, 54, 58, 60, 73, 77, 88, 93, 97, 103, 112, 113, 120, 125, "…", 3220, 3420, 3435, 3547, 3548], "ζ = 1/2": [47, 50, 61, 69, 80, 83, 85, 88, 99, 106, 110, 111, 116, 124, 125, "…", 3220, 3422, 3439, 3547, 3548]}, "(0, ζ, 0)": {"ζ = 0": [0, 0, 0, 40, 45, 55, 81, 88, 91, 98, 105, 111, 116, 116, 126, 127, 138, "…", 3220, 3417, 3426, 3548, 3559], "ζ = 1/4*": [23, 31, 44, 52, 69, 78, 80, 85, 93, 108, 110, 114, 115, 118, 126, "…", 3220, 3420, 3427, 3556, 3563], "ζ = 1/2": [43, 55, 58, 64, 76, 82, 85, 89, 98, 104, 111, 117, 121, 127, 127, "…", 3220, 3421, 3428, 3564, 3565]}, "(0, 0, ζ)": {"ζ = 0": [0, 0, 0, 40, 45, 55, 81, 88, 91, 98, 105, 111, 116, 116, 126, 127, 138, "…", 3220, 3417, 3421, 3547, 3548], "ζ = 1/4*": [12, 12, 25, 38, 38, 60, 80, 84, 87, 94, 100, 113, 116, 118, 127, "…", 3220, 3417, 3421, 3547, 3549], "ζ = 1/2": [20, 22, 27, 32, 52, 58, 66, 84, 87, 89, 101, 116, 117, 118, 129, "…", 3220, 3417, 3421, 3547, 3549]}}, "density_of_states": {"bin_width_cm-1": 200, "percent_of_modes": [16, 12, 10, 10, 10, 11, 8, 5, 5, 0, 0, 0, 0, 1, 2, 7, 1, 3]}, "mean_frequency_cm-1": 1065, "mean_frequency_by_element_cm-1": {"Ca": 225, "H": 1661, "C": 871, "P": 603, "O": 475}, "debye_temperature_of_the_mean_frequency_K": 2042, "widest_gap_cm-1": 1043, "branch_groups": [{"branches": 37, "range_cm-1": [0, 316], "kinetic_energy_percent": {"O": 52, "C": 29}}, {"branches": 4, "range_cm-1": [327, 391], "kinetic_energy_percent": {"O": 46, "C": 22, "H": 20, "Ca": 10}}, {"branches": 1, "range_cm-1": [398, 402], "kinetic_energy_percent": {"C": 52, "O": 35, "H": 13}}, {"branches": 5, "range_cm-1": [432, 450], "kinetic_energy_percent": {"O": 40, "C": 39, "H": 14}}, {"branches": 2, "range_cm-1": [460, 475], "kinetic_energy_percent": {"O": 45, "C": 38, "H": 11}}, {"branches": 2, "range_cm-1": [482, 504], "kinetic_energy_percent": {"O": 56, "C": 22, "P": 13}}, {"branches": 3, "range_cm-1": [516, 548], "kinetic_energy_percent": {"C": 46, "O": 31, "H": 12}}, {"branches": 1, "range_cm-1": [567, 573], "kinetic_energy_percent": {"O": 56, "C": 34}}, {"branches": 2, "range_cm-1": [585, 600], "kinetic_energy_percent": {"H": 83, "C": 11}}, {"branches": 2, "range_cm-1": [612, 624], "kinetic_energy_percent": {"C": 67, "H": 17}}, {"branches": 4, "range_cm-1": [666, 695], "kinetic_energy_percent": {"H": 48, "C": 35, "O": 16}}, {"branches": 6, "range_cm-1": [710, 754], "kinetic_energy_percent": {"H": 51, "C": 37}}, {"branches": 3, "range_cm-1": [775, 787], "kinetic_energy_percent": {"C": 62, "O": 21, "H": 14}}, {"branches": 1, "range_cm-1": [794, 798], "kinetic_energy_percent": {"C": 47, "O": 40, "H": 11}}, {"branches": 4, "range_cm-1": [832, 853], "kinetic_energy_percent": {"H": 49, "C": 43}}, {"branches": 2, "range_cm-1": [870, 899], "kinetic_energy_percent": {"O": 39, "P": 33, "H": 19}}, {"branches": 8, "range_cm-1": [927, 962], "kinetic_energy_percent": {"H": 60, "C": 32}}, {"branches": 1, "range_cm-1": [987, 993], "kinetic_energy_percent": {"H": 95}}, {"branches": 7, "range_cm-1": [1014, 1089], "kinetic_energy_percent": {"H": 39, "C": 34, "O": 20}}, {"branches": 2, "range_cm-1": [1110, 1113], "kinetic_energy_percent": {"H": 57, "C": 39}}, {"branches": 8, "range_cm-1": [1133, 1203], "kinetic_energy_percent": {"H": 58, "O": 16, "C": 16}}, {"branches": 4, "range_cm-1": [1215, 1249], "kinetic_energy_percent": {"H": 58, "C": 31}}, {"branches": 2, "range_cm-1": [1260, 1277], "kinetic_energy_percent": {"H": 54, "C": 39}}, {"branches": 4, "range_cm-1": [1310, 1365], "kinetic_energy_percent": {"H": 49, "C": 41, "O": 10}}, {"branches": 2, "range_cm-1": [1377, 1379], "kinetic_energy_percent": {"C": 92}}, {"branches": 2, "range_cm-1": [1430, 1433], "kinetic_energy_percent": {"H": 90}}, {"branches": 2, "range_cm-1": [1458, 1467], "kinetic_energy_percent": {"C": 55, "H": 41}}, {"branches": 1, "range_cm-1": [1481, 1488], "kinetic_energy_percent": {"C": 58, "H": 38}}, {"branches": 3, "range_cm-1": [1504, 1516], "kinetic_energy_percent": {"C": 54, "H": 39}}, {"branches": 2, "range_cm-1": [1611, 1613], "kinetic_energy_percent": {"C": 86, "H": 12}}, {"branches": 3, "range_cm-1": [1631, 1646], "kinetic_energy_percent": {"C": 80, "H": 15}}, {"branches": 3, "range_cm-1": [1672, 1707], "kinetic_energy_percent": {"H": 64, "C": 22, "O": 13}}, {"branches": 1, "range_cm-1": [2750, 2755], "kinetic_energy_percent": {"H": 91}}, {"branches": 1, "range_cm-1": [2853, 2919], "kinetic_energy_percent": {"H": 93}}, {"branches": 1, "range_cm-1": [2935, 2940], "kinetic_energy_percent": {"H": 93}}, {"branches": 3, "range_cm-1": [2985, 3048], "kinetic_energy_percent": {"H": 94}}, {"branches": 2, "range_cm-1": [3094, 3095], "kinetic_energy_percent": {"H": 91}}, {"branches": 2, "range_cm-1": [3143, 3143], "kinetic_energy_percent": {"H": 92}}, {"branches": 4, "range_cm-1": [3163, 3167], "kinetic_energy_percent": {"H": 92}}, {"branches": 2, "range_cm-1": [3218, 3220], "kinetic_energy_percent": {"H": 92}}, {"branches": 2, "range_cm-1": [3417, 3440], "kinetic_energy_percent": {"H": 95}}, {"branches": 2, "range_cm-1": [3547, 3565], "kinetic_energy_percent": {"H": 94}}], "zero_point_energy_meV_per_atom": 198.0, "vibrational_free_energy_meV_per_atom": {"50 K": 198, "100 K": 197, "200 K": 191, "298 K": 182, "600 K": 135, "1000 K": 33}, "vibrational_entropy_J_per_K_mol_atoms": {"50 K": 1.1, "100 K": 3.2, "200 K": 7.0, "298 K": 10.5, "600 K": 19.7, "1000 K": 28.9}, "isochoric_heat_capacity_J_per_K_mol_atoms": {"50 K": 1.9, "100 K": 4.1, "200 K": 7.3, "298 K": 10.1, "600 K": 16.1, "1000 K": 19.9}, "isochoric_specific_heat_at_298_K_J_per_g_K": 1.02, "mean_on_site_force_constant_N_per_m": {"Ca": 150, "H": 230, "C": 794, "P": 960, "O": 445}, "rms_displacement_along_one_axis_at_298_K_Å": null, "rms_displacement_along_one_axis_at_0_K_Å": null, "rms_displacement_by_axis_at_298_K_Å": null}, "structure": {"cell": {"a": 5.152, "b": 5.74, "c": 16.487, "alpha": 92.56, "beta": 92.31, "gamma": 93.52}, "sites": [["Ca", "1a", 0, 0, 0], ["H", "2i", -0.0399, 0.4024, 0.8047], ["H", "2i", -0.0272, 0.8202, 0.7617], ["H", "2i", 0.0684, 0.3294, 0.5222], ["H", "2i", 0.1002, 0.0762, 0.6509], ["H", "2i", 0.2331, 0.2357, 0.7906], ["H", "2i", 0.3395, 0.8112, 0.1148], ["H", "2i", 0.3009, 0.4465, 0.0546], ["H", "2i", 0.4698, 0.0609, 0.1069], ["H", "2i", 0.4477, 0.6481, 0.3074], ["H", "2i", 0.4585, 0.975, 0.5635], ["C", "2i", 0.13, 0.7755, 0.723], ["C", "2i", 0.1719, 0.4132, 0.8012], ["C", "2i", 0.2026, 0.9199, 0.6613], ["C", "2i", 0.2662, 0.4153, 0.4307], ["C", "2i", 0.2554, 0.5699, 0.7353], ["C", "2i", 0.4022, 0.8622, 0.6114], ["C", "2i", 0.4544, 0.5121, 0.6853], ["C", "2i", 0.4726, 0.3432, 0.3769], ["P", "2i", 0.2981, 0.5153, 0.9004], ["O", "2i", 0.1552, 0.5976, 0.4218], ["O", "2i", 0.2031, 0.3469, 0.963], ["O", "2i", 0.2147, 0.2719, 0.4886], ["O", "2i", 0.2471, 0.7678, 0.9189], ["O", "2i", 0.3009, 0.9746, 0.1112], ["O", "2i", 0.3946, 0.5039, 0.1071]], "relaxed_in": "r²SCAN+rVV10", "starting_structure": "a measured one from the Crystallography Open Database"}, "ground_state": {"method": "r²SCAN+rVV10", "program": "dft", "energy_above_hull_meV_per_atom": 120, "magnetic_order": "none"}, "notes_on_the_results": {"notes": ["No mode is imaginary at the wavevectors that were calculated. Between them the interpolation dips to 15i cm⁻¹ in a few modes, which is probably its own error. Calculated directly at q = (1/5, 1/5, 1/5), where it gave 15i, the lowest mode is 27 cm⁻¹.", "The mode of 19 cm⁻¹ at q = (0, 0, 1/2) is within the calculation's noise of zero, and so might be imaginary.", "The zone's boundary is listed only where a wave doubles the cell. The softest mode there has 42% of its kinetic energy on O, 22% on C, 19% on P and 13% on Ca.", "The displacements are unsettled and may be far off, and the sums at 50 to 200 K are less sure than the rest, since they rest on the longest waves, which the interpolation makes too soft.", "The dispersion's lines are in the reciprocal axes of the conventional cell, and run from Γ up to the wave that doubles the primitive cell. A point with * is interpolated, which is least sure for the lowest branches, and can make a real mode imaginary. At ζ = 0 the longitudinal modes have their shift for that direction. Here the interpolation may well make the lowest modes too soft. Only the lowest and the highest modes are listed, and … stands for the rest."]}, "run_times": {"this_property": ["r²SCAN+rVV10 single point, 781 runs: from 11 s (51 atoms, 32 k-points) to 2.5 min (255 atoms, 6 k-points) on 16 vCPUs, summing to 7.5 h.", "r²SCAN DFPT permittivity and Born charges with their ground state (51 atoms, 18 k-points, further k-points of its own for the field's response): 32 s on 16 vCPUs (Intel Xeon).", "phonopy, phonon spectrum and thermal properties from given force constants (51 atoms): 28 s on 4 vCPUs (AMD EPYC).", "phonopy, phonon density of states from given force constants (51 atoms): 18 s on 4 vCPUs (Intel Xeon).", "phonopy, phonon dispersion from given force constants (51 atoms): 3 s on 4 vCPUs (Intel Xeon).", "Together these used 120 vCPU-hours."]}}